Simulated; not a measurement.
{"series": "CH3* → CH2* + H* on TaSi₂(10-12)", "what_changes": "the layer that covers the face", "about": "These values are gathered from the members' own records, and the series may have further members that aren't given here. A pair of members is compared in the methods that have both. The methods disagree on it if two put it in opposite orders, each by more than any stated margin, and it's otherwise too close to tell if one is within that margin. Signs are counted likewise. A percentage is null where the mean size is within the margin. Agreement between methods doesn't show that they're right.", "quantities": [{"quantity": "the top above the reactants, in eV", "methods_and_checks": ["Plane-wave PAW DFT. rev-vdW-DF2 made the structures and vibrations, from starts that learned potentials proposed, and r²SCAN+rVV10, optB88-vdW and RPBE are single points on those structures. optB88-vdW is close kin to rev-vdW-DF2, so their agreement shows little. RPBE has no dispersion, so it binds large fragments too weakly, to the slab and to each other. A star marks what is adsorbed. Energies are electronic, with no zero-point energy unless they say so. PET-MAD ran with D3 dispersion. A covered cell keeps its whole layer, and no barrier to getting through that is counted. Against 15 barriers of small molecules on Ru, Rh, Ir and NiAl, derived from measurements (three are those of functionals that match molecular beams, one of them RPBE), the mean absolute error was 0.41 eV (46% of the mean size) in rev-vdW-DF2, 0.50 (55%) in r²SCAN+rVV10, 0.35 (39%) in optB88-vdW and 0.16 (18%) in RPBE. On average rev-vdW-DF2 put the 7 from the gas 0.56 eV (77%) too low, the 5 splittings on the surface 0.29 eV (31%) too low and the 3 recombinations 0.28 eV (22%) too high. In rev-vdW-DF2, 29 differences between them of over 0.2 eV (0.87 on average) were 58% off, and 86% had the right sign. So rev-vdW-DF2 missed our pass mark (0.2 eV and 25%, with differences under 50% off and 85% right in sign). RPBE met it. Trends between faces are barely tested. No measured case had a halogen, a precursor or a large ligand, or was on Mo or a silicide. That check is of clean faces. Among spectators only two values were checked, water's binding among O on Ru and CO's barrier to burning among O on Rh (with 0.44 of a layer, against the measured 0.5), and the mean absolute error was 0.18 eV (20% of the mean size) in rev-vdW-DF2, 0.33 (37%) in r²SCAN+rVV10, 0.18 (21%) in optB88-vdW and 0.27 (30%) in RPBE. These are too few for a pass."], "members": [{"member": "none", "rev-vdW-DF2": 0.75, "r²SCAN+rVV10": 0.86, "optB88-vdW": 0.77, "RPBE": 0.81}, {"member": "CH3*, 12 in the cell, or 7.9 a nm²", "note": "Its own record lists doubts. ", "rev-vdW-DF2": 0.56, "r²SCAN+rVV10": 0.64, "optB88-vdW": 0.59, "RPBE": 0.63}], "agreement": {"margin": 0.05, "all methods but RPBE": {"on_each_member's_sign": {"agree": 2, "disagree": 0}, "on_each_pair's_order": {"agree": 1, "disagree": 0}}, "all methods": {"on_each_member's_sign": {"agree": 2, "disagree": 0}, "on_each_pair's_order": {"agree": 1, "disagree": 0}}, "r²SCAN+rVV10 against rev-vdW-DF2": {"on_each_member's_sign": {"agree": 2, "disagree": 0}, "on_each_pair's_order": {"agree": 1, "disagree": 0}, "mean_difference": 0.095, "mean_absolute_difference_as_percent_of_the_mean_size": 14.5, "mean_absolute_difference_in_changes_between_members_as_percent_of_their_mean_size": 15.8}, "optB88-vdW against rev-vdW-DF2": {"on_each_member's_sign": {"agree": 2, "disagree": 0}, "on_each_pair's_order": {"agree": 1, "disagree": 0}, "mean_difference": 0.025, "mean_absolute_difference_as_percent_of_the_mean_size": 3.8, "mean_absolute_difference_in_changes_between_members_as_percent_of_their_mean_size": 5.3}, "RPBE against rev-vdW-DF2": {"on_each_member's_sign": {"agree": 2, "disagree": 0}, "on_each_pair's_order": {"agree": 1, "disagree": 0}, "mean_difference": 0.065, "mean_absolute_difference_as_percent_of_the_mean_size": 9.9, "mean_absolute_difference_in_changes_between_members_as_percent_of_their_mean_size": 5.3}}}]}